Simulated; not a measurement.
{"step": "Zn(Me-amd)* → Zn* + Me-amd*", "abbreviations": {"Me-amd": "N,N'-dimethylacetamidinate, C4H9N2"}, "face": "Ru(0001)", "about": "Part of a network of reactions for the thermal atomic layer deposition of Ru on itself. The slab was cut from the crystal at rev-vdW-DF2's lattice (a = 2.711, c = 4.276 Å), and is 6.4 Å thick, with its lowest 50% of atoms held. In rev-vdW-DF2's tests of this slab with Cl, CO and an adatom, a finer k-mesh than the energies' moved an energy of adsorption by up to 0.01 eV (0.5%), a wider cell (where the site was the same) by 0.01 eV (0.6%), and more held layers by 0.07 eV (3.3%), where the percentages are of those energies' mean size.", "method": "Plane-wave PAW DFT in our DFT code. rev-vdW-DF2 made the structures and vibrations, from starts that learned potentials proposed, and r²SCAN+rVV10, optB88-vdW and RPBE are single points on those structures. optB88-vdW is close kin to rev-vdW-DF2, so their agreement shows little, and RPBE has no dispersion, so it binds large fragments too weakly. A star marks what is adsorbed. Each fragment is alone in its cell on a clean face, where a film that grows is crowded and rough. Energies are electronic, with no zero-point energy unless they say so. The slab is Ru64, with its lowest 32 atoms held, in a cell of 1.02 nm² by 25 Å, with a dipole correction. Its k-mesh is 2×2 shifted for structures and 3×3 shifted for energies, which are extrapolated from a Gaussian smearing of 0.2 eV. Each energy had a search for lower electronic states. rev-vdW-DF2's also tested for a magnet, and the other methods have spin only where it found one. Wavenumbers are with the slab held still, so by the reduced mass the stretch of a bond to one of its atoms is too low, by up to about half where that atom is much the lighter. Reactants and products are each at their lowest found, and apart, from runs that aren't among those timed here. Atoms count as bonded within 1.22 times the sum of their covalent radii plus 0.1 Å, and hollows of different stacking aren't told apart.", "search": "The learned potential PET-MAD began 32 scans, and refined the lowest, which it also tried at 24 other places. Another learned potential climbed from 32 copies of the lowest tops. DFT tried 1 of the lowest paths, and a lower one may exist. Moves between sites and conformers are taken to be faster than the step. One calculator jumped between all these structures, which is the likely cause of any warning on its trajectory's energy.", "known_errors": ["Against 15 barriers of small molecules on Ru, Rh, Ir and NiAl, derived from measurements (three are those of functionals that match molecular beams, one of them RPBE), the mean absolute error was 0.41 eV (46% of the mean size) in rev-vdW-DF2, 0.50 (55%) in r²SCAN+rVV10, 0.35 (39%) in optB88-vdW and 0.16 (18%) in RPBE. On average rev-vdW-DF2 put the 7 from the gas 0.56 eV (77%) too low, the 5 splittings on the surface 0.29 eV (31%) too low and the 3 recombinations 0.28 eV (22%) too high. In rev-vdW-DF2, 29 differences between them of over 0.2 eV (0.87 on average) were 58% off, and 86% had the right sign. So rev-vdW-DF2 missed our pass mark (0.2 eV and 25%, with differences under 50% off and 85% right in sign). RPBE met it. Trends between faces are barely tested. No measured case had a halogen, a precursor or a large ligand, or was on Mo or a silicide.", "In all 26 whole reactions that were checked against tabulated enthalpies (of metal halides, carbonyls and RuO₄), all four methods put the way from the gaseous precursor to the film too far uphill, by a mean 1.6 to 1.9 eV a molecule (47% to 57% of the mean size). Their spread doesn't show this error, and how it's shared among the steps is unknown.", "A random 162 steps were searched again on PET-MAD alone, about three times as hard and from another seed. In rev-vdW-DF2 its top was over 0.1 eV lower (about 14% of a typical barrier) in 24, and that much higher in 11. Only 10 of the lower ones were converged saddles that lead to the products, and those were at most 0.5 eV lower.", "As a test of the program alone, VASP made r²SCAN+rVV10 single points on the same structures for 1099 steps of smaller fragments without spin. Its barriers differed from our DFT code's by a mean 0.004 eV (0.6% of their mean size), and by at most 0.03."], "outcome": "The top is a saddle that was converged on DFT's forces, with a negative curvature along its mode. DFT relaxations from its two sides gave the structures before and after it. Those could stop at 0.05 eV/Å, so either may be a shelf and no true minimum.", "top_above_the_reactants_eV": {"rev-vdW-DF2": 0.01, "r²SCAN+rVV10": 0.05, "optB88-vdW": 0.01, "RPBE": 0.01, "range": "0.04 eV, of values near zero (0.04 eV without RPBE)"}, "reaction_energy_eV": {"rev-vdW-DF2": -0.42, "r²SCAN+rVV10": -0.37, "optB88-vdW": -0.37, "RPBE": -0.38, "range": "0.05 eV, 13% of their mean size (0.05 eV without RPBE)", "signs": "agree"}, "rates": {"about": "By transition-state theory, at kT/h over the highest in free energy of the top and the two sides, with no tunnelling, diffusion or count of equivalent paths. Where two fragments meet, a constant is per site, and is to be multiplied by both coverages. The adsorbate's atoms vibrate harmonically on a rigid slab, with imaginary modes and those under 50 cm⁻¹ raised to that, which understates the entropy of what is loosely bound.", "°C": [200, 300, 400], "forward": {"rev-vdW-DF2_zero_point_change_to_the_top_eV": -0.01, "rev-vdW-DF2_prefactor_over_the_top_at_300_°C_per_s": "2.1e+12", "log10_rate_constant_per_s": {"rev-vdW-DF2": [12.2, 12.3, 12.3], "r²SCAN+rVV10": [11.8, 11.9, 12.0], "optB88-vdW": [12.3, 12.3, 12.3], "RPBE": [12.3, 12.3, 12.3], "range": [0.5, 0.4, 0.3], "range_without_RPBE": [0.5, 0.4, 0.3]}}, "backward": {"rev-vdW-DF2_zero_point_change_to_the_top_eV": 0.01, "rev-vdW-DF2_prefactor_over_the_top_at_300_°C_per_s": "8.8e+11", "log10_rate_constant_per_s": {"rev-vdW-DF2": [7.3, 8.1, 8.7], "r²SCAN+rVV10": [7.3, 8.1, 8.7], "optB88-vdW": [7.8, 8.5, 9.1], "RPBE": [7.8, 8.5, 9.0], "range": [0.5, 0.4, 0.4], "range_without_RPBE": [0.5, 0.4, 0.4]}}}, "in_rev-vdW-DF2": {"apart": {"Zn(Me-amd)*": "Zn to 3 Ru; N to 1 Ru (×2)", "Zn*": "Zn to 3 Ru", "Me-amd*": "N to 2 Ru; N to 1 Ru"}, "along_the_path": {"before": {"eV_against_the_top_on_the_structures_mesh": 0.0, "parting_Zn1–N12_Å": 2.27, "bonded": "Zn to 3 Ru; N to 1 Ru (×2)"}, "top": {"eV_against_the_top_on_the_structures_mesh": 0.0, "parting_Zn1–N12_Å": 2.39, "bonded": "Zn to 3 Ru; N to 1 Ru (×2)"}, "after": {"eV_against_the_top_on_the_structures_mesh": -0.16, "parting_Zn1–N12_Å": 3.46, "bonded": "Zn to 3 Ru; N to 1 Ru (×2)"}}, "at_the_top": {"bonds_to_the_slab_Å": {"Zn1–Ru(s)": [2.52, 2.52, 2.96], "N6–Ru(s)": [2.1], "N12–Ru(s)": [2.16]}, "own_bonds_Å": {"C2–N6": 1.47, "N6–C7": 1.33, "C7–C8": 1.51, "Zn1–N12": 2.39, "C7–N12": 1.36, "N12–C13": 1.47}, "bader_charge_e": -0.14, "bader_charges_e": {"Zn1": 0.29, "C2": 0.31, "N6": -1.1, "C7": 0.98, "C8": 0.01, "N12": -1.09, "C13": 0.3}, "work_function_eV": {"clean": 5.3, "with_it": 3.78}, "d_band_centre_of_the_bonded_atoms_when_clean_eV": -1.46, "largest_move_of_a_slab_atom_Å": 0.09, "wavenumbers_cm-1": "30i 63 78 95 102 118 132 168 198 218 231 245 252 299 374 444 518 527 610 801 948 998 1016 1068 1077 1092 1118 1122 1328 1352 1366 1392 1402 1417 1419 1425 1437 1460 1481 2869 2877 2927 2936 2945 2965 2967 3017 3071", "structure_Å": "Zn1 0.00 0.00 2.06; C2 0.07 -4.41 2.90; H3 -0.81 -4.75 2.34; H4 0.73 -5.29 3.03; H5 -0.28 -4.06 3.89; N6 0.73 -3.34 2.14; C7 1.54 -2.52 2.80; C8 2.00 -2.84 4.20; H9 1.84 -3.89 4.44; H10 3.07 -2.63 4.30; H11 1.47 -2.23 4.95; N12 1.95 -1.36 2.21; C13 2.95 -0.55 2.93; H14 2.97 0.45 2.48; H15 2.70 -0.43 4.00; H16 3.97 -0.98 2.84; Ru(s) -0.91 -1.12 -0.01; Ru(s) 0.55 1.34 0.00; Ru(s) 1.90 -1.10 0.07; Ru(s) 0.54 -3.43 0.06"}}, "run_times": ["a search for a fragment's poses with the learned potential PET-MAD (80 atoms): 839 s on 16 vCPUs (Intel Xeon).", "a search for a step's saddles with the learned potential PET-MAD (80 atoms): 1,921 s on 16 vCPUs (Intel Xeon).", "rev-vdW-DF2 search for a saddle and its ends in our DFT code, with the learned potential PET-MAD choosing the steps (80 atoms): 597 s on 16 vCPUs (Intel Xeon).", "rev-vdW-DF2 relaxation of a slab in our DFT code (64 atoms): 29 s on 16 vCPUs (AMD EPYC).", "rev-vdW-DF2 single point on a slab in our DFT code, with a search for lower electronic states, 3 runs (64 to 80 atoms): 18 to 319 s each on 16 vCPUs (AMD EPYC).", "r²SCAN+rVV10 single point on a slab in our DFT code, with a search for lower electronic states, 2 runs (64 to 80 atoms): 115 to 163 s each on 16 vCPUs (AMD EPYC).", "optB88-vdW single point on a slab in our DFT code, with a search for lower electronic states, 2 runs (64 to 80 atoms): 35 to 55 s each on 16 vCPUs (AMD EPYC).", "RPBE single point on a slab in our DFT code, with a search for lower electronic states, 2 runs (64 to 80 atoms): 31 to 68 s each on 16 vCPUs (AMD EPYC, Intel Xeon).", "searches for saddles and their ends with a learned potential, and not DFT (80 atoms): 11 s on one shared H100.", "rev-vdW-DF2 force constants of an adsorbate by finite differences in our DFT code, 3 runs (80 atoms): 457 to 525 s each on 16 vCPUs (AMD EPYC)."]}